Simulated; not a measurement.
{"material": "monolayer HfSe₂ on AuIn₂(111)", "family": "contacts to monolayer semiconductors", "design": {"channel": "HfSe2", "contact": "AuIn2", "face": null}, "system": "monolayer HfSe₂ on AuIn₂(111)", "channel": "HfSe₂", "contact": "AuIn₂", "contact_structure": "fluorite", "contact_face": "(111)", "method": "One unstrained sheet on a slab of the contact, relaxed in r²SCAN+rVV10 by our DFT code, with 0.1 eV of Gaussian smearing, from a structure that the learned potential PET-MAD had chosen and relaxed. The free sheet's HSE06 band edges, with spin–orbit shifts from r²SCAN in VASP, are placed by the electrostatic potential at the sheet's innermost atoms. The values are the cells' weighted mean.", "check_against_measurements": {"summary": "Against published spectra of 18 monolayers on clean conductors (such as those of Bruix et al.), hole barriers were 0.20 eV off (root mean square, and 0.64 at worst), and the change from one channel to another 0.13 eV off, while three monolayer transistors' electron barriers (Xing et al. and Liu et al.) were 0.16 to 0.63 eV under the calculated ones. The change from one contact to another is much less sure: in those spectra it was 0.23 eV off, no better than predicting no change (0.20), and in devices, mostly of thicker flakes that were calculated as one sheet, it was 0.34 eV off against 0.42, a gain that rests on one laboratory's series, with only 5 of 14 large calculated changes measured at half their size or more. One more measured contact gave no result, as its relaxation didn't settle. A later comparison, with one spectrum each of MoSSe, WSSe, PtTe₂, phosphorene, arsenene and PbI₂ (such as that of Sakano et al.), was worse: their hole barriers were 0.38 eV off (0.73 for phosphorene), and a change of channel 0.41 eV, against 0.73 for predicting none. Beyond those, only the dichalcogenides of Mo and W, PtSe₂, InSe and GaSe were compared. The other properties, the metallic compounds and most of the other contacts weren't.", "properties": {"electron barrier": {"bar": "missed, with an error of 0.23 eV in a change of contact in spectra, against 0.20 for predicting no change, though it met the bar in devices and, over all the spectra, for a change of channel", "least_change_taken_as_resolved": "0.45 eV"}, "hole barrier": {"bar": "missed, with an error of 0.23 eV in a change of contact in spectra, against 0.20 for predicting no change, though it met the bar in devices and, over all the spectra, for a change of channel", "least_change_taken_as_resolved": "0.45 eV"}}, "failed": {"a barrier's change between two contacts, against spectra": "an error in a change of 0.23 eV, against a bar of 0.40 and 0.20 for predicting no change, though it beat that against devices"}}, "limits": "This is an ideal, clean and static contact to an undoped sheet, unlike a metal that is evaporated straight onto one. The free sheet's edges are moved rigidly, which leaves out the contact's screening of the gap and the mixing of their states. Barriers read from transistors can be far lower. Only pure Fe, Co and Ni have spin, and no charge density wave is looked for, though a contact's free top layer can relax into one. The sheet can shift one thin slab's work function by up to about 0.3 eV.", "definitions": "The electron barrier is the sheet's conduction edge less the Fermi level, and the hole barrier the Fermi level less its valence edge. The spacing is between the two facing planes of atoms. The work of separation parts the two without letting either relax.", "free_sheet": {"structure": "1T", "lattice_A": [3.754, 3.754], "ionisation_energy_eV": 5.908, "electron_affinity_eV": 4.772}, "values": {"electron_barrier_eV": 0.218, "hole_barrier_eV": 0.918, "work_function_of_slab_underside_eV": 4.18, "vacuum_level_change_on_adding_sheet_eV": 0.736, "rigid_work_of_separation_J_per_m2": 0.453, "spacing_between_outer_planes_A": 2.753}, "cells": [{"contact_thickness": "9 planes", "contact_strains": [-0.0225, -0.0225], "area_A2": 158.7, "weight": 0.5, "values": {"electron_barrier_eV": 0.222, "hole_barrier_eV": 0.914, "work_function_of_slab_underside_eV": 4.198, "vacuum_level_change_on_adding_sheet_eV": 0.725, "rigid_work_of_separation_J_per_m2": 0.442, "spacing_between_outer_planes_A": 2.761}, "largest_force_eV_per_A": 0.007, "structure_from_learned_potential": {"cell_A": [[-9.386, -9.754, 0.0], [3.754, -13.006, 0.0], [0.0, 0.0, 29.841]], "symbols": ["Hf", "Se", "Se", "Hf", "Se", "Se", "Hf", "Se", "Se", "Hf", "Se", "Se", "Hf", "Se", "Se", "Hf", "Se", "Se", "Hf", "Se", "Se", "Hf", "Se", "Se", "Hf", "Se", "Se", "Hf", "Se", "Se", "Hf", "Se", "Se", "Hf", "Se", "Se", "Hf", "Se", "Se", "In", "In", "In", "In", "In", "In", "In", "In", "In", "Au", "Au", "Au", "Au", "Au", "Au", "Au", "Au", "Au", "In", "In", "In", "In", "In", "In", "In", "In", "In", "In", "In", "In", "In", "In", "In", "In", "In", "In", "Au", "Au", "Au", "Au", "Au", "Au", "Au", "Au", "Au", "In", "In", "In", "In", "In", "In", "In", "In", "In", "In", "In", "In", "In", "In", "In", "In", "In", "In", "Au", "Au", "Au", "Au", "Au", "Au", "Au", "Au", "Au", "In", "In", "In", "In", "In", "In", "In", "In", "In"], "positions_A": [[-7.69, -34.71, 21.255], [-7.686, -32.518, 22.776], [-5.798, -33.634, 19.676], [-9.58, -31.426, 21.253], [-9.548, -29.251, 22.78], [-7.671, -30.349, 19.688], [-11.438, -28.152, 21.249], [-11.44, -26.001, 22.795], [-9.525, -27.085, 19.67], [-5.782, -31.456, 21.253], [-5.786, -29.276, 22.783], [-3.922, -30.369, 19.663], [-7.655, -28.155, 21.259], [-7.676, -26.015, 22.822], [-5.776, -27.08, 19.673], [-9.55, -24.916, 21.27], [-9.57, -22.756, 22.82], [-7.658, -23.85, 19.689], [-3.898, -28.181, 21.251], [-3.917, -26.03, 22.82], [-2.051, -27.078, 19.641], [-5.793, -24.92, 21.286], [-5.796, -22.758, 22.841], [-3.939, -23.828, 19.687], [-7.669, -21.694, 21.283], [-7.671, -19.507, 22.808], [-5.811, -20.614, 19.68], [-2.069, -24.936, 21.264], [-2.043, -22.758, 22.808], [-0.188, -23.838, 19.674], [-3.94, -21.672, 21.279], [-3.908, -19.493, 22.811], [-2.066, -20.582, 19.673], [-5.783, -18.434, 21.255], [-5.785, -16.26, 22.79], [-3.926, -17.354, 19.636], [-3.924, -15.175, 21.221], [-3.932, -13.018, 22.792], [-2.025, -14.098, 19.646], [-3.757, -15.178, 16.978], [-4.974, -10.825, 16.904], [-6.261, -6.51, 16.923], [-0.638, -11.912, 16.916], [-1.883, -7.586, 16.847], [-3.142, -3.289, 16.924], [2.471, -8.646, 16.933], [1.251, -4.335, 16.943], [-0.004, 0.005, 16.939], [1.238, -13.734, 15.947], [0.002, -9.39, 15.882], [-1.251, -5.056, 15.89], [-5.008, -20.217, 15.936], [-6.254, -15.893, 15.91], [-7.499, -11.569, 15.942], [-1.888, -16.981, 15.904], [-3.128, -12.655, 15.901], [-4.383, -8.309, 15.874], [-1.252, -14.451, 14.831], [-2.503, -10.116, 14.831], [-3.754, -5.78, 14.831], [1.877, -11.2, 14.831], [0.626, -6.864, 14.831], [-0.626, -2.529, 14.831], [-4.38, -17.702, 14.831], [-5.632, -13.367, 14.831], [-6.883, -9.032, 14.831], [-6.257, -15.896, 12.994], [-7.509, -11.561, 12.994], [-5.006, -20.231, 12.994], [-3.129, -12.645, 12.994], [-4.38, -8.309, 12.994], [-1.877, -16.98, 12.994], [0.0, -9.393, 12.994], [-1.252, -5.058, 12.994], [1.252, -13.728, 12.994], [-1.252, -14.451, 11.93], [-2.503, -10.116, 11.93], [-3.754, -5.78, 11.93], [1.877, -11.2, 11.93], [0.626, -6.864, 11.93], [-0.626, -2.529, 11.93], [-4.38, -17.702, 11.93], [-5.632, -13.367, 11.93], [-6.883, -9.032, 11.93], [-3.754, -15.174, 10.87], [-5.006, -10.838, 10.87], [-6.257, -6.503, 10.87], [-0.626, -11.922, 10.87], [-1.877, -7.587, 10.87], [-3.129, -3.252, 10.87], [2.503, -8.671, 10.87], [1.252, -4.335, 10.87], [0.0, 0.0, 10.87], [0.626, -6.864, 9.037], [-0.626, -2.529, 9.037], [1.877, -11.2, 9.037], [-5.632, -13.367, 9.037], [-6.883, -9.032, 9.037], [-4.38, -17.702, 9.037], [-2.503, -10.116, 9.037], [-3.754, -5.78, 9.037], [-1.252, -14.451, 9.037], [-3.754, -15.174, 7.926], [-5.006, -10.838, 7.926], [-6.257, -6.503, 7.926], [-0.626, -11.922, 7.926], [-1.877, -7.587, 7.926], [-3.129, -3.252, 7.926], [2.503, -8.671, 7.926], [1.252, -4.335, 7.926], [0.0, 0.0, 7.926], [-6.257, -15.896, 7.0], [-7.509, -11.561, 7.0], [-5.006, -20.231, 7.0], [-3.129, -12.645, 7.0], [-4.38, -8.309, 7.0], [-1.877, -16.98, 7.0], [0.0, -9.393, 7.0], [-1.252, -5.058, 7.0], [1.252, -13.728, 7.0]]}, "structure_after_dft": {"cell_A": [[-9.386, -9.754, 0.0], [3.754, -13.006, 0.0], [0.0, 0.0, 29.841]], "symbols": ["Hf", "Se", "Se", "Hf", "Se", "Se", "Hf", "Se", "Se", "Hf", "Se", "Se", "Hf", "Se", "Se", "Hf", "Se", "Se", "Hf", "Se", "Se", "Hf", "Se", "Se", "Hf", "Se", "Se", "Hf", "Se", "Se", "Hf", "Se", "Se", "Hf", "Se", "Se", "Hf", "Se", "Se", "In", "In", "In", "In", "In", "In", "In", "In", "In", "Au", "Au", "Au", "Au", "Au", "Au", "Au", "Au", "Au", "In", "In", "In", "In", "In", "In", "In", "In", "In", "In", "In", "In", "In", "In", "In", "In", "In", "In", "Au", "Au", "Au", "Au", "Au", "Au", "Au", "Au", "Au", "In", "In", "In", "In", "In", "In", "In", "In", "In", "In", "In", "In", "In", "In", "In", "In", "In", "In", "Au", "Au", "Au", "Au", "Au", "Au", "Au", "Au", "Au", "In", "In", "In", "In", "In", "In", "In", "In", "In"], "positions_A": [[-7.676, -34.699, 21.265], [-7.678, -32.521, 22.802], [-5.794, -33.614, 19.687], [-9.571, -31.433, 21.282], [-9.556, -29.255, 22.8], [-7.673, -30.348, 19.707], [-11.437, -28.168, 21.254], [-11.44, -26.003, 22.784], [-9.529, -27.094, 19.672], [-5.78, -31.446, 21.278], [-5.789, -29.266, 22.802], [-3.931, -30.361, 19.668], [-7.665, -28.156, 21.278], [-7.682, -26.007, 22.823], [-5.792, -27.083, 19.681], [-9.544, -24.91, 21.259], [-9.559, -22.76, 22.82], [-7.659, -23.843, 19.686], [-3.912, -28.175, 21.256], [-3.919, -26.023, 22.817], [-2.057, -27.08, 19.644], [-5.799, -24.916, 21.276], [-5.796, -22.762, 22.845], [-3.936, -23.832, 19.684], [-7.66, -21.691, 21.277], [-7.662, -19.506, 22.814], [-5.806, -20.615, 19.679], [-2.068, -24.935, 21.258], [-2.045, -22.77, 22.817], [-0.174, -23.832, 19.681], [-3.936, -21.686, 21.276], [-3.914, -19.501, 22.808], [-2.053, -20.596, 19.683], [-5.784, -18.441, 21.249], [-5.786, -16.258, 22.78], [-3.922, -17.358, 19.64], [-3.923, -15.174, 21.221], [-3.927, -13.021, 22.786], [-2.024, -14.085, 19.649], [-3.753, -15.178, 16.96], [-4.979, -10.838, 16.898], [-6.26, -6.504, 16.91], [-0.631, -11.918, 16.907], [-1.88, -7.587, 16.85], [-3.145, -3.28, 16.916], [2.488, -8.644, 16.92], [1.259, -4.337, 16.927], [0.003, 0.004, 16.928], [1.246, -13.731, 15.875], [0.005, -9.391, 15.834], [-1.253, -5.055, 15.839], [-5.005, -20.224, 15.867], [-6.251, -15.893, 15.852], [-7.505, -11.567, 15.87], [-1.887, -16.977, 15.849], [-3.129, -12.654, 15.847], [-4.383, -8.312, 15.83], [-1.252, -14.451, 14.831], [-2.503, -10.116, 14.831], [-3.754, -5.78, 14.831], [1.877, -11.2, 14.831], [0.626, -6.864, 14.831], [-0.626, -2.529, 14.831], [-4.38, -17.702, 14.831], [-5.632, -13.367, 14.831], [-6.883, -9.032, 14.831], [-6.257, -15.896, 12.977], [-7.509, -11.561, 12.977], [-5.006, -20.231, 12.977], [-3.129, -12.645, 12.977], [-4.38, -8.309, 12.977], [-1.877, -16.98, 12.977], [0.0, -9.393, 12.977], [-1.252, -5.058, 12.977], [1.252, -13.728, 12.977], [-1.252, -14.451, 11.933], [-2.503, -10.116, 11.933], [-3.754, -5.78, 11.933], [1.877, -11.2, 11.933], [0.626, -6.864, 11.933], [-0.626, -2.529, 11.933], [-4.38, -17.702, 11.933], [-5.632, -13.367, 11.933], [-6.883, -9.032, 11.933], [-3.754, -15.174, 10.887], [-5.006, -10.838, 10.887], [-6.257, -6.503, 10.887], [-0.626, -11.922, 10.887], [-1.877, -7.587, 10.887], [-3.129, -3.252, 10.887], [2.503, -8.671, 10.887], [1.252, -4.335, 10.887], [0.0, 0.0, 10.887], [0.626, -6.864, 9.05], [-0.626, -2.529, 9.05], [1.877, -11.2, 9.05], [-5.632, -13.367, 9.05], [-6.883, -9.032, 9.05], [-4.38, -17.702, 9.05], [-2.503, -10.116, 9.05], [-3.754, -5.78, 9.05], [-1.252, -14.451, 9.05], [-3.754, -15.174, 8.006], [-5.006, -10.838, 8.006], [-6.257, -6.503, 8.006], [-0.626, -11.922, 8.006], [-1.877, -7.587, 8.006], [-3.129, -3.252, 8.006], [2.503, -8.671, 8.006], [1.252, -4.335, 8.006], [0.0, 0.0, 8.006], [-6.257, -15.896, 6.953], [-7.509, -11.561, 6.953], [-5.006, -20.231, 6.953], [-3.129, -12.645, 6.953], [-4.38, -8.309, 6.953], [-1.877, -16.98, 6.953], [0.0, -9.393, 6.953], [-1.252, -5.058, 6.953], [1.252, -13.728, 6.953]]}}, {"contact_thickness": "12 planes", "contact_strains": [-0.0225, -0.0225], "area_A2": 158.7, "weight": 0.5, "values": {"electron_barrier_eV": 0.214, "hole_barrier_eV": 0.922, "work_function_of_slab_underside_eV": 4.163, "vacuum_level_change_on_adding_sheet_eV": 0.747, "rigid_work_of_separation_J_per_m2": 0.465, "spacing_between_outer_planes_A": 2.745}, "largest_force_eV_per_A": 0.013, "structure_from_learned_potential": {"cell_A": [[-9.386, -9.754, 0.0], [3.754, -13.006, 0.0], [0.0, 0.0, 33.784]], "symbols": ["Hf", "Se", "Se", "Hf", "Se", "Se", "Hf", "Se", "Se", "Hf", "Se", "Se", "Hf", "Se", "Se", "Hf", "Se", "Se", "Hf", "Se", "Se", "Hf", "Se", "Se", "Hf", "Se", "Se", "Hf", "Se", "Se", "Hf", "Se", "Se", "Hf", "Se", "Se", "Hf", "Se", "Se", "In", "In", "In", "In", "In", "In", "In", "In", "In", "Au", "Au", "Au", "Au", "Au", "Au", "Au", "Au", "Au", "In", "In", "In", "In", "In", "In", "In", "In", "In", "In", "In", "In", "In", "In", "In", "In", "In", "In", "Au", "Au", "Au", "Au", "Au", "Au", "Au", "Au", "Au", "In", "In", "In", "In", "In", "In", "In", "In", "In", "In", "In", "In", "In", "In", "In", "In", "In", "In", "Au", "Au", "Au", "Au", "Au", "Au", "Au", "Au", "Au", "In", "In", "In", "In", "In", "In", "In", "In", "In", "In", "In", "In", "In", "In", "In", "In", "In", "In", "Au", "Au", "Au", "Au", "Au", "Au", "Au", "Au", "Au", "In", "In", "In", "In", "In", "In", "In", "In", "In"], "positions_A": [[-7.67, -34.719, 25.19], [-7.666, -32.526, 26.711], [-5.774, -33.643, 23.613], [-9.56, -31.435, 25.188], [-9.527, -29.26, 26.715], [-7.65, -30.357, 23.622], [-11.416, -28.161, 25.183], [-11.42, -26.01, 26.729], [-9.502, -27.093, 23.606], [-5.761, -31.466, 25.189], [-5.764, -29.286, 26.718], [-3.901, -30.378, 23.599], [-7.633, -28.163, 25.195], [-7.656, -26.024, 26.76], [-5.754, -27.086, 23.612], [-9.527, -24.925, 25.207], [-9.551, -22.765, 26.758], [-7.635, -23.858, 23.629], [-3.876, -28.19, 25.186], [-3.892, -26.041, 26.758], [-2.03, -27.086, 23.575], [-5.77, -24.929, 25.228], [-5.775, -22.767, 26.784], [-3.918, -23.837, 23.626], [-7.649, -21.704, 25.224], [-7.649, -19.514, 26.746], [-5.79, -20.625, 23.619], [-2.046, -24.944, 25.2], [-2.02, -22.767, 26.746], [-0.167, -23.846, 23.61], [-3.918, -21.681, 25.219], [-3.886, -19.5, 26.748], [-2.046, -20.592, 23.609], [-5.762, -18.443, 25.19], [-5.762, -16.268, 26.723], [-3.905, -17.364, 23.569], [-3.902, -15.184, 25.151], [-3.911, -13.028, 26.726], [-2.001, -14.105, 23.58], [-3.757, -15.179, 20.915], [-4.973, -10.827, 20.841], [-6.261, -6.51, 20.86], [-0.635, -11.915, 20.852], [-1.882, -7.587, 20.78], [-3.142, -3.289, 20.86], [2.472, -8.648, 20.866], [1.252, -4.336, 20.878], [-0.004, 0.003, 20.879], [1.24, -13.735, 19.887], [0.003, -9.393, 19.82], [-1.249, -5.056, 19.828], [-5.008, -20.219, 19.878], [-6.254, -15.893, 19.848], [-7.499, -11.569, 19.884], [-1.887, -16.982, 19.844], [-3.127, -12.657, 19.841], [-4.383, -8.31, 19.813], [-1.252, -14.451, 18.772], [-2.503, -10.116, 18.772], [-3.754, -5.78, 18.772], [1.877, -11.2, 18.772], [0.626, -6.864, 18.772], [-0.626, -2.529, 18.772], [-4.38, -17.702, 18.772], [-5.632, -13.367, 18.772], [-6.883, -9.032, 18.772], [-6.257, -15.896, 16.924], [-7.509, -11.561, 16.924], [-5.006, -20.231, 16.924], [-3.129, -12.645, 16.924], [-4.38, -8.309, 16.924], [-1.877, -16.98, 16.924], [0.0, -9.393, 16.924], [-1.252, -5.058, 16.924], [1.252, -13.728, 16.924], [-1.252, -14.451, 15.876], [-2.503, -10.116, 15.876], [-3.754, -5.78, 15.876], [1.877, -11.2, 15.876], [0.626, -6.864, 15.876], [-0.626, -2.529, 15.876], [-4.38, -17.702, 15.876], [-5.632, -13.367, 15.876], [-6.883, -9.032, 15.876], [-3.754, -15.174, 14.815], [-5.006, -10.838, 14.815], [-6.257, -6.503, 14.815], [-0.626, -11.922, 14.815], [-1.877, -7.587, 14.815], [-3.129, -3.252, 14.815], [2.503, -8.671, 14.815], [1.252, -4.335, 14.815], [0.0, 0.0, 14.815], [0.626, -6.864, 12.994], [-0.626, -2.529, 12.994], [1.877, -11.2, 12.994], [-5.632, -13.367, 12.994], [-6.883, -9.032, 12.994], [-4.38, -17.702, 12.994], [-2.503, -10.116, 12.994], [-3.754, -5.78, 12.994], [-1.252, -14.451, 12.994], [-3.754, -15.174, 11.935], [-5.006, -10.838, 11.935], [-6.257, -6.503, 11.935], [-0.626, -11.922, 11.935], [-1.877, -7.587, 11.935], [-3.129, -3.252, 11.935], [2.503, -8.671, 11.935], [1.252, -4.335, 11.935], [0.0, 0.0, 11.935], [-6.257, -15.896, 10.876], [-7.509, -11.561, 10.876], [-5.006, -20.231, 10.876], [-3.129, -12.645, 10.876], [-4.38, -8.309, 10.876], [-1.877, -16.98, 10.876], [0.0, -9.393, 10.876], [-1.252, -5.058, 10.876], [1.252, -13.728, 10.876], [-1.877, -7.587, 9.042], [-3.129, -3.252, 9.042], [-0.626, -11.922, 9.042], [-8.135, -14.09, 9.042], [-9.386, -9.754, 9.042], [-6.883, -18.425, 9.042], [-5.006, -10.838, 9.042], [-6.257, -6.503, 9.042], [-3.754, -15.174, 9.042], [-6.257, -15.896, 7.926], [-7.509, -11.561, 7.926], [-5.006, -20.231, 7.926], [-3.129, -12.645, 7.926], [-4.38, -8.309, 7.926], [-1.877, -16.98, 7.926], [0.0, -9.393, 7.926], [-1.252, -5.058, 7.926], [1.252, -13.728, 7.926], [0.626, -6.864, 7.0], [-0.626, -2.529, 7.0], [1.877, -11.2, 7.0], [-5.632, -13.367, 7.0], [-6.883, -9.032, 7.0], [-4.38, -17.702, 7.0], [-2.503, -10.116, 7.0], [-3.754, -5.78, 7.0], [-1.252, -14.451, 7.0]]}, "structure_after_dft": {"cell_A": [[-9.386, -9.754, 0.0], [3.754, -13.006, 0.0], [0.0, 0.0, 33.784]], "symbols": ["Hf", "Se", "Se", "Hf", "Se", "Se", "Hf", "Se", "Se", "Hf", "Se", "Se", "Hf", "Se", "Se", "Hf", "Se", "Se", "Hf", "Se", "Se", "Hf", "Se", "Se", "Hf", "Se", "Se", "Hf", "Se", "Se", "Hf", "Se", "Se", "Hf", "Se", "Se", "Hf", "Se", "Se", "In", "In", "In", "In", "In", "In", "In", "In", "In", "Au", "Au", "Au", "Au", "Au", "Au", "Au", "Au", "Au", "In", "In", "In", "In", "In", "In", "In", "In", "In", "In", "In", "In", "In", "In", "In", "In", "In", "In", "Au", "Au", "Au", "Au", "Au", "Au", "Au", "Au", "Au", "In", "In", "In", "In", "In", "In", "In", "In", "In", "In", "In", "In", "In", "In", "In", "In", "In", "In", "Au", "Au", "Au", "Au", "Au", "Au", "Au", "Au", "Au", "In", "In", "In", "In", "In", "In", "In", "In", "In", "In", "In", "In", "In", "In", "In", "In", "In", "In", "Au", "Au", "Au", "Au", "Au", "Au", "Au", "Au", "Au", "In", "In", "In", "In", "In", "In", "In", "In", "In"], "positions_A": [[-7.657, -34.711, 25.168], [-7.658, -32.529, 26.701], [-5.771, -33.627, 23.59], [-9.551, -31.44, 25.181], [-9.532, -29.262, 26.7], [-7.65, -30.356, 23.606], [-11.417, -28.173, 25.159], [-11.417, -26.012, 26.693], [-9.507, -27.101, 23.576], [-5.759, -31.457, 25.179], [-5.766, -29.277, 26.703], [-3.906, -30.37, 23.572], [-7.64, -28.165, 25.18], [-7.659, -26.019, 26.73], [-5.765, -27.088, 23.586], [-9.522, -24.921, 25.168], [-9.542, -22.769, 26.727], [-7.635, -23.852, 23.596], [-3.885, -28.184, 25.162], [-3.894, -26.034, 26.726], [-2.033, -27.087, 23.549], [-5.774, -24.924, 25.189], [-5.774, -22.769, 26.756], [-3.914, -23.838, 23.594], [-7.64, -21.701, 25.189], [-7.644, -19.514, 26.721], [-5.785, -20.624, 23.589], [-2.044, -24.942, 25.167], [-2.021, -22.775, 26.723], [-0.154, -23.841, 23.582], [-3.916, -21.691, 25.187], [-3.891, -19.506, 26.718], [-2.036, -20.602, 23.586], [-5.763, -18.448, 25.159], [-5.763, -16.267, 26.69], [-3.903, -17.366, 23.544], [-3.9, -15.183, 25.128], [-3.905, -13.029, 26.694], [-2.001, -14.097, 23.553], [-3.752, -15.177, 20.884], [-4.98, -10.839, 20.818], [-6.257, -6.506, 20.83], [-0.629, -11.916, 20.827], [-1.88, -7.588, 20.763], [-3.145, -3.278, 20.836], [2.489, -8.646, 20.837], [1.254, -4.338, 20.846], [0.002, 0.004, 20.862], [1.246, -13.729, 19.796], [0.004, -9.391, 19.748], [-1.254, -5.056, 19.754], [-5.003, -20.226, 19.788], [-6.252, -15.894, 19.768], [-7.507, -11.568, 19.791], [-1.886, -16.976, 19.766], [-3.129, -12.652, 19.764], [-4.382, -8.312, 19.745], [-1.252, -14.451, 18.752], [-2.503, -10.116, 18.752], [-3.754, -5.78, 18.752], [1.877, -11.2, 18.752], [0.626, -6.864, 18.752], [-0.626, -2.529, 18.752], [-4.38, -17.702, 18.752], [-5.632, -13.367, 18.752], [-6.883, -9.032, 18.752], [-6.257, -15.896, 16.893], [-7.509, -11.561, 16.893], [-5.006, -20.231, 16.893], [-3.129, -12.645, 16.893], [-4.38, -8.309, 16.893], [-1.877, -16.98, 16.893], [0.0, -9.393, 16.893], [-1.252, -5.058, 16.893], [1.252, -13.728, 16.893], [-1.252, -14.451, 15.86], [-2.503, -10.116, 15.86], [-3.754, -5.78, 15.86], [1.877, -11.2, 15.86], [0.626, -6.864, 15.86], [-0.626, -2.529, 15.86], [-4.38, -17.702, 15.86], [-5.632, -13.367, 15.86], [-6.883, -9.032, 15.86], [-3.754, -15.174, 14.845], [-5.006, -10.838, 14.845], [-6.257, -6.503, 14.845], [-0.626, -11.922, 14.845], [-1.877, -7.587, 14.845], [-3.129, -3.252, 14.845], [2.503, -8.671, 14.845], [1.252, -4.335, 14.845], [0.0, 0.0, 14.845], [0.626, -6.864, 12.989], [-0.626, -2.529, 12.989], [1.877, -11.2, 12.989], [-5.632, -13.367, 12.989], [-6.883, -9.032, 12.989], [-4.38, -17.702, 12.989], [-2.503, -10.116, 12.989], [-3.754, -5.78, 12.989], [-1.252, -14.451, 12.989], [-3.754, -15.174, 11.973], [-5.006, -10.838, 11.973], [-6.257, -6.503, 11.973], [-0.626, -11.922, 11.973], [-1.877, -7.587, 11.973], [-3.129, -3.252, 11.973], [2.503, -8.671, 11.973], [1.252, -4.335, 11.973], [0.0, 0.0, 11.973], [-6.257, -15.896, 10.925], [-7.509, -11.561, 10.925], [-5.006, -20.231, 10.925], [-3.129, -12.645, 10.925], [-4.38, -8.309, 10.925], [-1.877, -16.98, 10.925], [0.0, -9.393, 10.925], [-1.252, -5.058, 10.925], [1.252, -13.728, 10.925], [-1.877, -7.587, 9.099], [-3.129, -3.252, 9.099], [-0.626, -11.922, 9.099], [-8.135, -14.09, 9.099], [-9.386, -9.754, 9.099], [-6.883, -18.425, 9.099], [-5.006, -10.838, 9.099], [-6.257, -6.503, 9.099], [-3.754, -15.174, 9.099], [-6.257, -15.896, 8.045], [-7.509, -11.561, 8.045], [-5.006, -20.231, 8.045], [-3.129, -12.645, 8.045], [-4.38, -8.309, 8.045], [-1.877, -16.98, 8.045], [0.0, -9.393, 8.045], [-1.252, -5.058, 8.045], [1.252, -13.728, 8.045], [0.626, -6.864, 6.996], [-0.626, -2.529, 6.996], [1.877, -11.2, 6.996], [-5.632, -13.367, 6.996], [-6.883, -9.032, 6.996], [-4.38, -17.702, 6.996], [-2.503, -10.116, 6.996], [-3.754, -5.78, 6.996], [-1.252, -14.451, 6.996]]}}], "notes_on_the_results": {"notes": ["in the slab's own method the sheet's conduction edge lies at +0.05 eV from the Fermi level, so with 0.1 eV of smearing electrons enter that band and hold the Fermi level there; the electron barrier uses HSE06's edge with its spin–orbit shift, which lies at +0.17 eV from that one"]}, "run_times": ["starting structure from the learned potential PET-MAD, 2 runs (120 to 147 atoms): 23 to 31 s each on 16 vCPUs (Intel Xeon).", "r²SCAN+rVV10 relaxation in our DFT code, 2 runs (120 to 147 atoms): 783 to 863 s each on 60 vCPUs (AMD EPYC).", "r²SCAN+rVV10 single point in our DFT code, 2 runs (120 to 147 atoms): 299 to 333 s each on 60 vCPUs (AMD EPYC).", "r²SCAN+rVV10 single points on the whole and its two parts in our DFT code, 2 runs (120 to 147 atoms): 399 to 403 s each on 60 vCPUs (AMD EPYC)."]}